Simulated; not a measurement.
{"material": "ReB₂ on Si(111)", "family": "metallic compounds on silicon and germanium", "design": {"semiconductor": "Si", "face": "(111)", "contact": "ReB2"}, "name": "ReB₂ on Si(111)", "semiconductor": "Si", "semiconductor_face": "(111)", "contact": "ReB2", "contact_structure": "relaxed from COD 2310090", "contact_space_group": "P6_3/mmc", "spin": "none, so any magnetic order is left out", "terminating_element": null, "segregated_element": null, "method": "Periodic cells of alternating semiconductor and contact, each with two interfaces and its own orientation of the contact, which takes the strain. The learned potential PET-MAD chose each cell's endings and arrangement. Our DFT code then relaxed all but the semiconductor's middle in r²SCAN (PAW, 480 eV). A barrier joins r²SCAN's Fermi level to the bulk's HSE06 band edges through the electrostatic potential in that middle, with spin–orbit coupling in the valence edge. It and the interface energy are means of the cell's two interfaces. The interface energy is against the bulk semiconductor and the strained contact, whose strain energy is the learned potential's, at the chemical potentials given, which are in the middle of any range that is left free, and against the pure element for any added atoms. That with no reservoir has each cell at the potentials that favour it least, of those that the two crystals allow. A relaxation has settled once its forces are under 0.12 eV/Å and the next step promises under 0.03 eV, or once they are under 0.35 eV/Å and two steps have gained under 0.03 eV.", "check_against_measurements": {"summary": "This method failed its comparison with measurements on such contacts. Against published barriers of 12 compound contacts on Si and Ge, half of them sputtered nitrides and most with one reading, it was 0.30 eV off (root mean square). The difference between two contacts was 0.36 eV off, which is worse than the 0.26 eV of predicting none, and had the right sign in only 7 of 18 pairs that differ by 0.2 eV or more. Three of the nitrides, including the worst miss, had an amorphous layer at the interface, which the calculation lacks, but it fails without them too. SiGe and interface energies are unchecked. So these values are this method's, and aren't known to be a real contact's.", "properties": {}}, "notes": ["every interface is clean and at 0 K; the search lets the outer 3 to 4 Å of each crystal mix, which for a reactive metal can take up most or all of the contact, as that may be only 11 Å thick", "the search is short and can miss the lowest arrangement, and the barriers have no image lowering or band bending", "the k-mesh is shifted to leave out the zone's centre, so states at a band's very edge aren't sampled; a negative barrier means that the Fermi level lies in the band, and its size is rough", "VASP supplied the band edges' small steps from the k-mesh to the true extrema, and the spin–orbit shift"], "caution": "Some of these results are doubtful; see the notes after them.", "electron_barrier_eV": 0.86, "hole_barrier_eV": 0.26, "hse06_band_gap_eV": 1.12, "interface_energy_J_per_m2": 2.12, "interface_energy_with_no_reservoir_J_per_m2": 2.86, "values_are": "means over the cells", "cells_without_a_result": 0, "barrier_standard_error_eV": 0.1, "barrier_standard_error_is": "from the 0.14 eV by which such a contact's cells usually scatter", "chemical_potentials_against_the_elements_eV": {"Si": 0.0, "Re": -0.69, "B": -0.34}, "cells": [{"contact_face": "(0001)", "contact_strains_percent": [0.1, 0.1], "area_angstrom2": 51.3, "formula": "B42Re28Si62", "electron_barrier_eV": 0.84, "hole_barrier_eV": 0.27, "interface_energy_J_per_m2": 2.14, "k_mesh": [4, 4, 1], "largest_force_eV_per_angstrom": 0.047, "relaxation_settled": true, "thickest_mixed_layer_angstrom": 0.0, "contact_atoms": 70, "contact_atoms_over_3.6_angstrom_from_the_semiconductors": 42, "structure_from_the_learned_potential": {"lattice_angstrom": [[7.693, 0.0, 0.0], [-3.846, 6.662, 0.0], [1.1, -0.944, 35.948]], "species": ["B", "B", "B", "B", "B", "B", "B", "B", "B", "B", "B", "B", "B", "B", "Re", "Re", "Re", "Re", "Re", "Re", "Re", "Si", "Si", "Si", "Si", "Si", "Si", "Si", "Si", "Si", "Si", "Si", "Si", "Si", "Si", "Si", "Si", "Si", "Si", "Si", "Si", "Si", "Si", "Si", "Si", "Si", "Si", "Si", "Si", "Si", "Si", "Si", "Si", "Si", "Si", "Si", "Si", "Si", "Si", "Si", "Si", "Si", "Si", "Si", "Si", "Si", "Si", "Si", "Si", "Si", "Si", "Si", "Si", "Si", "Si", "Si", "Si", "Si", "Si", "Si", "Si", "Si", "Si", "Re", "Re", "Re", "Re", "Re", "Re", "Re", "B", "B", "B", "B", "B", "B", "B", "B", "B", "B", "B", "B", "B", "B", "Re", "Re", "Re", "Re", "Re", "Re", "Re", "B", "B", "B", "B", "B", "B", "B", "B", "B", "B", "B", "B", "B", "B", "Re", "Re", "Re", "Re", "Re", "Re", "Re"], "cartesian_positions_angstrom": [[-0.275, 0.793, -14.605], [0.822, 6.498, -14.604], [5.215, 2.696, -14.604], [3.024, 4.596, -14.594], [0.272, 3.65, -14.594], [2.467, 1.74, -14.594], [-1.926, 5.55, -14.572], [5.767, 1.109, -13.89], [1.383, 4.909, -13.875], [3.557, 3.005, -13.875], [0.821, 2.073, -13.876], [4.124, 5.87, -13.856], [3.02, 0.151, -13.855], [-1.381, 3.966, -13.856], [-0.282, 0.822, -12.4], [0.851, 6.492, -12.4], [5.194, 2.677, -12.398], [3.033, 4.588, -12.373], [0.278, 3.664, -12.374], [2.454, 1.739, -12.373], [-1.924, 5.552, -12.316], [5.769, 1.11, -10.54], [4.042, 5.978, -10.533], [3.155, 0.17, -10.533], [-1.431, 3.846, -10.533], [0.787, 2.132, -10.514], [1.448, 4.905, -10.515], [3.518, 2.952, -10.514], [1.929, 3.338, -8.466], [5.772, 1.112, -7.633], [-3.813, 6.568, -8.248], [-0.098, 6.687, -8.247], [-1.849, 3.407, -8.246], [3.84, 4.384, -7.438], [0.061, 4.464, -7.44], [1.878, 1.154, -7.44], [1.923, 1.11, -5.104], [0.0, 4.442, -5.104], [5.77, 1.11, -5.104], [3.846, 4.442, -5.104], [3.846, 2.221, -4.318], [1.923, 5.552, -4.318], [0.0, 2.221, -4.318], [-1.923, 5.552, -4.318], [3.846, 2.221, -1.963], [1.923, 5.552, -1.963], [0.0, 2.221, -1.963], [-1.923, 5.552, -1.963], [-1.923, 3.331, -1.178], [-3.846, 6.662, -1.178], [1.923, 3.331, -1.178], [0.0, 6.662, -1.178], [-1.923, 3.331, 1.178], [-3.846, 6.662, 1.178], [1.923, 3.331, 1.178], [0.0, 6.662, 1.178], [0.0, 4.442, 1.963], [1.923, 1.11, 1.963], [3.846, 4.442, 1.963], [5.77, 1.11, 1.963], [0.0, 4.442, 4.318], [1.923, 1.11, 4.318], [3.846, 4.442, 4.318], [5.77, 1.11, 4.318], [1.923, 5.552, 5.104], [3.846, 2.221, 5.104], [-1.923, 5.552, 5.104], [0.0, 2.221, 5.104], [3.853, 2.279, 7.44], [-1.881, 5.51, 7.439], [-0.063, 2.199, 7.44], [0.094, -0.026, 8.243], [3.813, 0.093, 8.248], [1.85, 3.256, 8.243], [1.919, 5.551, 7.631], [5.762, 3.33, 8.47], [-0.79, 4.543, 10.515], [4.168, 3.722, 10.514], [6.24, 1.765, 10.515], [-3.162, 6.499, 10.53], [3.648, 0.691, 10.532], [1.431, 2.83, 10.532], [1.917, 5.561, 10.539], [1.923, 1.121, 12.316], [-0.279, 3.008, 12.374], [4.658, 2.084, 12.374], [-2.456, 4.933, 12.374], [6.84, 0.178, 12.399], [0.28, 5.852, 12.402], [2.496, 3.996, 12.4], [1.378, 2.702, 13.852], [-3.023, 6.519, 13.852], [3.565, 0.8, 13.853], [6.306, 1.76, 13.871], [4.132, 3.664, 13.871], [-0.825, 4.595, 13.873], [1.922, 5.561, 13.887], [1.921, 1.119, 14.568], [-0.277, 3.018, 14.591], [4.665, 2.072, 14.59], [-2.471, 4.927, 14.591], [0.27, 5.876, 14.602], [6.866, 0.17, 14.6], [2.473, 3.972, 14.601], [4.121, 3.657, 16.103], [-0.826, 4.606, 16.105], [-3.021, 6.513, 16.096], [6.316, 1.754, 16.103], [1.921, 5.56, 16.109], [3.567, 0.802, 16.096], [1.372, 2.702, 16.096], [4.667, 2.07, 17.613], [-0.277, 3.022, 17.616], [-2.475, 4.926, 17.616], [6.867, 0.166, 17.612], [2.47, 3.973, 17.614], [0.271, 5.877, 17.617], [1.92, 1.118, 17.609], [4.12, 3.655, 18.332], [-0.826, 4.607, 18.336], [-3.023, 6.51, 18.328], [6.318, 1.752, 18.332], [1.921, 5.558, 18.334], [3.569, 0.799, 18.33], [1.371, 2.703, 18.33], [4.668, 2.068, 19.845], [-0.276, 3.023, 19.852], [-2.471, 4.923, 19.852], [6.868, 0.165, 19.84], [2.473, 3.97, 19.845], [0.271, 5.874, 19.853], [1.922, 1.119, 19.843]]}, "structure_relaxed_in_r2scan": {"lattice_angstrom": [[7.693, 0.0, 0.0], [-3.846, 6.662, 0.0], [1.099, -0.945, 35.992]], "species": ["B", "B", "B", "B", "B", "B", "B", "B", "B", "B", "B", "B", "B", "B", "Re", "Re", "Re", "Re", "Re", "Re", "Re", "Si", "Si", "Si", "Si", "Si", "Si", "Si", "Si", "Si", "Si", "Si", "Si", "Si", "Si", "Si", "Si", "Si", "Si", "Si", "Si", "Si", "Si", "Si", "Si", "Si", "Si", "Si", "Si", "Si", "Si", "Si", "Si", "Si", "Si", "Si", "Si", "Si", "Si", "Si", "Si", "Si", "Si", "Si", "Si", "Si", "Si", "Si", "Si", "Si", "Si", "Si", "Si", "Si", "Si", "Si", "Si", "Si", "Si", "Si", "Si", "Si", "Si", "Re", "Re", "Re", "Re", "Re", "Re", "Re", "B", "B", "B", "B", "B", "B", "B", "B", "B", "B", "B", "B", "B", "B", "Re", "Re", "Re", "Re", "Re", "Re", "Re", "B", "B", "B", "B", "B", "B", "B", "B", "B", "B", "B", "B", "B", "B", "Re", "Re", "Re", "Re", "Re", "Re", "Re"], "cartesian_positions_angstrom": [[-0.277, 0.797, -14.66], [0.819, 6.5, -14.662], [5.212, 2.696, -14.655], [3.02, 4.598, -14.641], [0.27, 3.651, -14.637], [2.464, 1.746, -14.639], [-1.927, 5.552, -14.617], [5.765, 1.108, -13.942], [1.381, 4.908, -13.918], [3.56, 3.008, -13.914], [0.82, 2.07, -13.916], [4.122, 5.873, -13.906], [3.024, 0.151, -13.907], [-1.382, 3.966, -13.902], [-0.294, 0.819, -12.463], [0.846, 6.495, -12.464], [5.206, 2.676, -12.452], [3.028, 4.613, -12.409], [0.266, 3.656, -12.39], [2.464, 1.738, -12.402], [-1.924, 5.557, -12.346], [5.764, 1.084, -10.613], [4.068, 6.007, -10.578], [3.166, 0.153, -10.58], [-1.443, 3.852, -10.579], [0.814, 2.126, -10.529], [1.453, 4.895, -10.532], [3.498, 2.968, -10.549], [1.932, 3.335, -8.448], [5.778, 1.11, -7.72], [-3.768, 6.58, -8.276], [-0.099, 6.65, -8.272], [-1.867, 3.43, -8.273], [3.82, 4.405, -7.431], [0.06, 4.436, -7.424], [1.911, 1.161, -7.43], [1.923, 1.11, -5.104], [0.0, 4.442, -5.104], [5.77, 1.11, -5.104], [3.846, 4.442, -5.104], [3.846, 2.221, -4.318], [1.923, 5.552, -4.318], [0.0, 2.221, -4.318], [-1.923, 5.552, -4.318], [3.846, 2.221, -1.963], [1.923, 5.552, -1.963], [0.0, 2.221, -1.963], [-1.923, 5.552, -1.963], [-1.923, 3.331, -1.178], [-3.846, 6.662, -1.178], [1.923, 3.331, -1.178], [0.0, 6.662, -1.178], [-1.923, 3.331, 1.178], [-3.846, 6.662, 1.178], [1.923, 3.331, 1.178], [0.0, 6.662, 1.178], [0.0, 4.442, 1.963], [1.923, 1.11, 1.963], [3.846, 4.442, 1.963], [5.77, 1.11, 1.963], [0.0, 4.442, 4.318], [1.923, 1.11, 4.318], [3.846, 4.442, 4.318], [5.77, 1.11, 4.318], [1.923, 5.552, 5.104], [3.846, 2.221, 5.104], [-1.923, 5.552, 5.104], [0.0, 2.221, 5.104], [3.872, 2.26, 7.429], [-1.912, 5.503, 7.428], [-0.06, 2.229, 7.423], [0.098, 0.015, 8.268], [3.767, 0.085, 8.272], [1.867, 3.236, 8.269], [1.914, 5.555, 7.716], [5.761, 3.329, 8.445], [-0.814, 4.543, 10.523], [4.192, 3.7, 10.543], [6.238, 1.775, 10.527], [-3.169, 6.515, 10.575], [3.622, 0.662, 10.573], [1.44, 2.817, 10.574], [1.925, 5.584, 10.607], [1.921, 1.112, 12.34], [-0.268, 3.013, 12.385], [4.662, 2.056, 12.403], [-2.466, 4.931, 12.396], [6.844, 0.174, 12.457], [0.292, 5.85, 12.458], [2.484, 3.993, 12.446], [1.379, 2.704, 13.896], [-3.026, 6.518, 13.9], [3.568, 0.797, 13.899], [6.309, 1.761, 13.911], [4.13, 3.661, 13.907], [-0.823, 4.599, 13.909], [1.925, 5.561, 13.935], [1.924, 1.117, 14.61], [-0.273, 3.018, 14.63], [4.67, 2.071, 14.634], [-2.467, 4.924, 14.632], [0.274, 5.872, 14.654], [6.871, 0.169, 14.655], [2.478, 3.973, 14.649], [4.123, 3.654, 16.121], [-0.829, 4.605, 16.122], [-3.018, 6.511, 16.115], [6.316, 1.759, 16.122], [1.92, 5.558, 16.132], [3.565, 0.803, 16.114], [1.37, 2.7, 16.11], [4.67, 2.069, 17.646], [-0.275, 3.02, 17.652], [-2.471, 4.923, 17.65], [6.872, 0.166, 17.641], [2.473, 3.971, 17.644], [0.273, 5.876, 17.648], [1.924, 1.117, 17.644], [4.118, 3.656, 18.339], [-0.827, 4.608, 18.34], [-3.024, 6.511, 18.336], [6.316, 1.754, 18.341], [1.918, 5.558, 18.344], [3.567, 0.801, 18.335], [1.371, 2.704, 18.333], [4.666, 2.07, 19.865], [-0.274, 3.024, 19.875], [-2.469, 4.921, 19.871], [6.87, 0.166, 19.854], [2.473, 3.965, 19.863], [0.268, 5.875, 19.87], [1.925, 1.119, 19.864]]}}, {"contact_face": "(0001)", "contact_strains_percent": [1.2, 1.2], "area_angstrom2": 89.7, "formula": "B72Re48Si108", "electron_barrier_eV": 0.88, "hole_barrier_eV": 0.24, "interface_energy_J_per_m2": 2.09, "k_mesh": [4, 4, 1], "largest_force_eV_per_angstrom": 0.085, "relaxation_settled": true, "thickest_mixed_layer_angstrom": 0.0, "contact_atoms": 120, "contact_atoms_over_3.6_angstrom_from_the_semiconductors": 72, "structure_from_the_learned_potential": {"lattice_angstrom": [[-1.923, 9.993, 0.0], [-7.693, -6.662, 0.0], [-2.567, -2.238, 35.912]], "species": ["B", "B", "B", "B", "B", "B", "B", "B", "B", "B", "B", "B", "B", "B", "B", "B", "B", "B", "B", "B", "B", "B", "B", "B", "Re", "Re", "Re", "Re", "Re", "Re", "Re", "Re", "Re", "Re", "Re", "Re", "Si", "Si", "Si", "Si", "Si", "Si", "Si", "Si", "Si", "Si", "Si", "Si", "Si", "Si", "Si", "Si", "Si", "Si", "Si", "Si", "Si", "Si", "Si", "Si", "Si", "Si", "Si", "Si", "Si", "Si", "Si", "Si", "Si", "Si", "Si", "Si", "Si", "Si", "Si", "Si", "Si", "Si", "Si", "Si", "Si", "Si", "Si", "Si", "Si", "Si", "Si", "Si", "Si", "Si", "Si", "Si", "Si", "Si", "Si", "Si", "Si", "Si", "Si", "Si", "Si", "Si", "Si", "Si", "Si", "Si", "Si", "Si", "Si", "Si", "Si", "Si", "Si", "Si", "Si", "Si", "Si", "Si", "Si", "Si", "Si", "Si", "Si", "Si", "Si", "Si", "Si", "Si", "Si", "Si", "Si", "Si", "Si", "Si", "Si", "Si", "Si", "Si", "Si", "Si", "Si", "Si", "Si", "Si", "Re", "Re", "Re", "Re", "Re", "Re", "Re", "Re", "Re", "Re", "Re", "Re", "B", "B", "B", "B", "B", "B", "B", "B", "B", "B", "B", "B", "B", "B", "B", "B", "B", "B", "B", "B", "B", "B", "B", "B", "Re", "Re", "Re", "Re", "Re", "Re", "Re", "Re", "Re", "Re", "Re", "Re", "B", "B", "B", "B", "B", "B", "B", "B", "B", "B", "B", "B", "B", "B", "B", "B", "B", "B", "B", "B", "B", "B", "B", "B", "Re", "Re", "Re", "Re", "Re", "Re", "Re", "Re", "Re", "Re", "Re", "Re"], "cartesian_positions_angstrom": [[-6.083, -2.761, -14.622], [-8.016, -0.542, -14.625], [-1.279, 3.337, -14.623], [-7.04, -5.543, -14.584], [-3.204, -2.207, -14.583], [-5.127, 0.019, -14.589], [-3.209, 5.556, -14.593], [-2.244, 8.335, -14.581], [-2.238, 0.564, -14.581], [-6.082, 5.007, -14.549], [-7.049, 2.237, -14.547], [-4.167, 2.783, -14.55], [-7.691, -2.21, -13.918], [-4.806, -1.64, -13.879], [-0.947, 1.67, -13.876], [-1.934, 6.664, -13.882], [-1.921, -1.1, -13.851], [-5.754, -4.423, -13.854], [-2.883, 3.883, -13.861], [-6.741, 0.573, -13.858], [-4.806, 6.125, -13.836], [-8.658, 2.782, -13.83], [-3.837, 1.118, -13.834], [-5.766, 3.342, -13.792], [-6.098, -2.726, -12.431], [-8.036, -0.57, -12.433], [-1.243, 3.335, -12.432], [-7.041, -5.51, -12.373], [-3.18, 5.542, -12.381], [-5.153, 0.004, -12.376], [-3.216, -2.176, -12.362], [-2.262, 8.308, -12.359], [-2.205, 0.562, -12.36], [-6.078, 5.048, -12.302], [-7.084, 2.219, -12.301], [-4.131, 2.764, -12.304], [-7.691, -2.206, -10.581], [-5.822, -4.238, -10.549], [-6.866, 0.426, -10.55], [-2.689, 3.853, -10.55], [-4.681, 6.231, -10.553], [-8.812, 2.835, -10.551], [-3.805, 0.961, -10.551], [-1.891, 6.579, -10.533], [-4.895, -1.632, -10.533], [-0.9, 1.75, -10.533], [-5.763, 3.344, -10.53], [-1.922, -1.098, -10.499], [-3.889, 6.675, -8.345], [-9.598, 3.287, -8.344], [-3.811, 0.038, -8.346], [-7.599, 0.067, -8.299], [-5.753, -3.438, -8.296], [-7.689, -2.219, -7.628], [-2.02, 3.375, -8.299], [-5.766, 3.334, -8.186], [-3.866, -2.219, -7.49], [-1.909, 1.129, -7.49], [-1.907, 7.754, -7.492], [-3.881, 4.495, -7.423], [-5.702, 1.12, -7.422], [-7.716, 4.383, -7.421], [-7.693, -2.221, -5.104], [-1.923, 7.773, -5.104], [-5.77, 1.11, -5.104], [-7.693, 4.442, -5.104], [-1.923, 1.11, -5.104], [-3.846, 4.442, -5.104], [-3.846, -2.221, -5.104], [-5.77, -1.11, -4.318], [-7.693, 2.221, -4.318], [-3.846, 2.221, -4.318], [-5.77, 5.552, -4.318], [-7.693, -4.442, -4.318], [-1.923, 5.552, -4.318], [-1.923, -1.11, -4.318], [-5.77, -1.11, -1.963], [-7.693, 2.221, -1.963], [-3.846, 2.221, -1.963], [-5.77, 5.552, -1.963], [-7.693, -4.442, -1.963], [-1.923, 5.552, -1.963], [-1.923, -1.11, -1.963], [-3.846, 0.0, -1.178], [-5.77, 3.331, -1.178], [-1.923, 3.331, -1.178], [-3.846, 6.662, -1.178], [-5.77, -3.331, -1.178], [-7.693, 0.0, -1.178], [-1.923, 9.993, -1.178], [-3.846, 0.0, 1.178], [-5.77, 3.331, 1.178], [-1.923, 3.331, 1.178], [-3.846, 6.662, 1.178], [-5.77, -3.331, 1.178], [-7.693, 0.0, 1.178], [-1.923, 9.993, 1.178], [-1.923, 1.11, 1.963], [-3.846, 4.442, 1.963], [-7.693, -2.221, 1.963], [-1.923, 7.773, 1.963], [-3.846, -2.221, 1.963], [-5.77, 1.11, 1.963], [-7.693, 4.442, 1.963], [-1.923, 1.11, 4.318], [-3.846, 4.442, 4.318], [-7.693, -2.221, 4.318], [-1.923, 7.773, 4.318], [-3.846, -2.221, 4.318], [-5.77, 1.11, 4.318], [-7.693, 4.442, 4.318], [-7.693, -4.442, 5.104], [-1.923, 5.552, 5.104], [-5.77, -1.11, 5.104], [-7.693, 2.221, 5.104], [-1.923, -1.11, 5.104], [-3.846, 2.221, 5.104], [-5.77, 5.552, 5.104], [-7.66, 2.169, 7.422], [-3.827, 2.278, 7.422], [-5.84, 5.543, 7.422], [-1.937, 5.574, 7.49], [-5.749, -1.114, 7.489], [-7.713, -4.463, 7.492], [-5.775, 3.329, 8.188], [-3.94, 6.595, 8.296], [-1.927, -1.112, 7.625], [-9.522, 3.285, 8.299], [-3.863, 0.106, 8.3], [-7.648, -0.011, 8.343], [-1.946, 3.378, 8.34], [-5.809, -3.369, 8.345], [-7.687, -2.22, 10.503], [-5.77, 3.333, 10.532], [-4.71, -1.684, 10.534], [-1.02, 1.593, 10.533], [-1.95, 6.75, 10.535], [-6.86, 0.437, 10.551], [-5.802, -4.277, 10.551], [-2.715, 3.837, 10.551], [-8.848, 2.822, 10.548], [-3.794, 0.916, 10.548], [-4.663, 6.251, 10.548], [-1.922, -1.113, 10.58], [-5.455, 1.626, 12.304], [-4.447, 4.456, 12.304], [-7.402, 3.909, 12.306], [-7.403, -3.884, 12.36], [-6.393, -1.142, 12.362], [-1.577, 5.025, 12.363], [-4.455, -3.324, 12.378], [-2.569, 2.19, 12.374], [-8.354, 1.13, 12.381], [-3.512, -0.592, 12.432], [-0.674, 0.006, 12.432], [-3.496, 7.243, 12.434], [-5.769, 3.328, 13.788], [-6.729, 0.546, 13.833], [-5.774, -4.442, 13.83], [-2.878, 3.888, 13.828], [-3.859, 1.102, 13.852], [-4.794, 6.096, 13.856], [-8.652, 2.788, 13.858], [-7.69, -2.223, 13.848], [-4.806, -1.684, 13.876], [-0.973, 1.671, 13.873], [-1.908, 6.668, 13.879], [-1.921, -1.113, 13.916], [-5.455, 1.664, 14.546], [-4.486, 4.433, 14.545], [-7.368, 3.886, 14.548], [-6.409, -1.117, 14.58], [-2.572, 2.22, 14.581], [-7.375, -3.888, 14.578], [-8.327, 1.113, 14.59], [-4.485, -3.343, 14.586], [-1.599, 4.996, 14.58], [-3.53, -0.563, 14.619], [-3.52, 7.211, 14.622], [-0.641, 0.001, 14.62], [-5.767, -4.448, 16.076], [-6.729, 0.553, 16.081], [-7.691, -2.223, 16.085], [-0.961, 1.668, 16.093], [-1.92, -1.115, 16.12], [-8.645, 2.775, 16.094], [-1.914, 6.659, 16.103], [-2.886, 3.886, 16.071], [-3.855, 1.111, 16.084], [-4.812, -1.675, 16.099], [-4.806, 6.096, 16.089], [-5.77, 3.327, 16.056], [-4.487, -3.338, 17.596], [-5.454, 1.662, 17.585], [-6.413, -1.112, 17.599], [-7.368, -3.889, 17.588], [-0.636, -0.004, 17.603], [-7.369, 3.882, 17.59], [-8.332, 1.107, 17.61], [-1.602, 4.993, 17.593], [-2.566, 2.218, 17.579], [-3.529, -0.56, 17.599], [-3.524, 7.21, 17.61], [-4.489, 4.434, 17.58], [-5.766, -4.449, 18.311], [-6.734, 0.55, 18.32], [-7.692, -2.224, 18.314], [-0.958, 1.661, 18.311], [-1.92, -1.117, 18.331], [-8.648, 2.77, 18.325], [-1.921, 6.659, 18.33], [-2.886, 3.884, 18.301], [-3.851, 1.105, 18.307], [-4.811, -1.673, 18.322], [-4.808, 6.101, 18.317], [-5.771, 3.324, 18.3], [-4.487, -3.338, 19.829], [-5.457, 1.657, 19.819], [-6.41, -1.112, 19.837], [-7.366, -3.886, 19.814], [-0.63, -0.009, 19.829], [-7.372, 3.879, 19.832], [-8.331, 1.106, 19.857], [-1.601, 5.0, 19.824], [-2.564, 2.216, 19.793], [-3.524, -0.567, 19.82], [-3.522, 7.209, 19.843], [-4.494, 4.436, 19.81]]}, "structure_relaxed_in_r2scan": {"lattice_angstrom": [[-1.923, 9.993, 0.0], [-7.693, -6.662, 0.0], [-2.566, -2.253, 35.948]], "species": ["B", "B", "B", "B", "B", "B", "B", "B", "B", "B", "B", "B", "B", "B", "B", "B", "B", "B", "B", "B", "B", "B", "B", "B", "Re", "Re", "Re", "Re", "Re", "Re", "Re", "Re", "Re", "Re", "Re", "Re", "Si", "Si", "Si", "Si", "Si", "Si", "Si", "Si", "Si", "Si", "Si", "Si", "Si", "Si", "Si", "Si", "Si", "Si", "Si", "Si", "Si", "Si", "Si", "Si", "Si", "Si", "Si", "Si", "Si", "Si", "Si", "Si", "Si", "Si", "Si", "Si", "Si", "Si", "Si", "Si", "Si", "Si", "Si", "Si", "Si", "Si", "Si", "Si", "Si", "Si", "Si", "Si", "Si", "Si", "Si", "Si", "Si", "Si", "Si", "Si", "Si", "Si", "Si", "Si", "Si", "Si", "Si", "Si", "Si", "Si", "Si", "Si", "Si", "Si", "Si", "Si", "Si", "Si", "Si", "Si", "Si", "Si", "Si", "Si", "Si", "Si", "Si", "Si", "Si", "Si", "Si", "Si", "Si", "Si", "Si", "Si", "Si", "Si", "Si", "Si", "Si", "Si", "Si", "Si", "Si", "Si", "Si", "Si", "Re", "Re", "Re", "Re", "Re", "Re", "Re", "Re", "Re", "Re", "Re", "Re", "B", "B", "B", "B", "B", "B", "B", "B", "B", "B", "B", "B", "B", "B", "B", "B", "B", "B", "B", "B", "B", "B", "B", "B", "Re", "Re", "Re", "Re", "Re", "Re", "Re", "Re", "Re", "Re", "Re", "Re", "B", "B", "B", "B", "B", "B", "B", "B", "B", "B", "B", "B", "B", "B", "B", "B", "B", "B", "B", "B", "B", "B", "B", "B", "Re", "Re", "Re", "Re", "Re", "Re", "Re", "Re", "Re", "Re", "Re", "Re"], "cartesian_positions_angstrom": [[-6.086, -2.748, -14.685], [-8.016, -0.527, -14.692], [-1.283, 3.352, -14.692], [-7.041, -5.536, -14.627], [-3.209, -2.189, -14.61], [-5.126, 0.036, -14.636], [-3.215, 5.57, -14.643], [-2.251, 8.342, -14.604], [-2.233, 0.575, -14.604], [-6.079, 5.019, -14.582], [-7.051, 2.25, -14.581], [-4.169, 2.795, -14.586], [-7.69, -2.198, -13.984], [-4.817, -1.628, -13.923], [-0.941, 1.692, -13.918], [-1.928, 6.668, -13.926], [-1.922, -1.088, -13.858], [-5.75, -4.414, -13.904], [-2.891, 3.896, -13.914], [-6.74, 0.591, -13.91], [-4.81, 6.144, -13.87], [-8.662, 2.787, -13.861], [-3.833, 1.135, -13.863], [-5.768, 3.354, -13.827], [-6.122, -2.725, -12.503], [-8.012, -0.572, -12.512], [-1.25, 3.376, -12.51], [-7.045, -5.486, -12.419], [-3.178, 5.55, -12.438], [-5.168, 0.009, -12.429], [-3.247, -2.15, -12.376], [-2.272, 8.286, -12.37], [-2.177, 0.59, -12.369], [-6.08, 5.059, -12.316], [-7.085, 2.218, -12.32], [-4.135, 2.787, -12.325], [-7.7, -2.196, -10.597], [-5.865, -4.175, -10.577], [-6.881, 0.365, -10.579], [-2.621, 3.88, -10.575], [-4.666, 6.267, -10.6], [-8.838, 2.849, -10.602], [-3.8, 0.955, -10.6], [-1.835, 6.406, -10.526], [-5.046, -1.586, -10.516], [-0.796, 1.892, -10.53], [-5.771, 3.347, -10.566], [-1.928, -1.081, -10.499], [-3.876, 6.665, -8.349], [-9.61, 3.302, -8.351], [-3.822, 0.006, -8.365], [-7.661, 0.052, -8.315], [-5.738, -3.383, -8.31], [-7.692, -2.222, -7.583], [-1.976, 3.318, -8.317], [-5.767, 3.329, -8.213], [-3.844, -2.229, -7.464], [-1.928, 1.105, -7.468], [-1.917, 7.775, -7.473], [-3.852, 4.462, -7.439], [-5.732, 1.098, -7.44], [-7.712, 4.414, -7.437], [-7.693, -2.221, -5.104], [-1.923, 7.773, -5.104], [-5.77, 1.11, -5.104], [-7.693, 4.442, -5.104], [-1.923, 1.11, -5.104], [-3.846, 4.442, -5.104], [-3.846, -2.221, -5.104], [-5.77, -1.11, -4.318], [-7.693, 2.221, -4.318], [-3.846, 2.221, -4.318], [-5.77, 5.552, -4.318], [-7.693, -4.442, -4.318], [-1.923, 5.552, -4.318], [-1.923, -1.11, -4.318], [-5.77, -1.11, -1.963], [-7.693, 2.221, -1.963], [-3.846, 2.221, -1.963], [-5.77, 5.552, -1.963], [-7.693, -4.442, -1.963], [-1.923, 5.552, -1.963], [-1.923, -1.11, -1.963], [-3.846, 0.0, -1.178], [-5.77, 3.331, -1.178], [-1.923, 3.331, -1.178], [-3.846, 6.662, -1.178], [-5.77, -3.331, -1.178], [-7.693, 0.0, -1.178], [-1.923, 9.993, -1.178], [-3.846, 0.0, 1.178], [-5.77, 3.331, 1.178], [-1.923, 3.331, 1.178], [-3.846, 6.662, 1.178], [-5.77, -3.331, 1.178], [-7.693, 0.0, 1.178], [-1.923, 9.993, 1.178], [-1.923, 1.11, 1.963], [-3.846, 4.442, 1.963], [-7.693, -2.221, 1.963], [-1.923, 7.773, 1.963], [-3.846, -2.221, 1.963], [-5.77, 1.11, 1.963], [-7.693, 4.442, 1.963], [-1.923, 1.11, 4.318], [-3.846, 4.442, 4.318], [-7.693, -2.221, 4.318], [-1.923, 7.773, 4.318], [-3.846, -2.221, 4.318], [-5.77, 1.11, 4.318], [-7.693, 4.442, 4.318], [-7.693, -4.442, 5.104], [-1.923, 5.552, 5.104], [-5.77, -1.11, 5.104], [-7.693, 2.221, 5.104], [-1.923, -1.11, 5.104], [-3.846, 2.221, 5.104], [-5.77, 5.552, 5.104], [-7.685, 2.2, 7.438], [-3.826, 2.249, 7.437], [-5.806, 5.566, 7.438], [-1.928, 5.551, 7.471], [-5.772, -1.099, 7.464], [-7.688, -4.434, 7.467], [-5.77, 3.336, 8.209], [-3.877, 6.614, 8.31], [-1.923, -1.105, 7.58], [-9.561, 3.346, 8.312], [-3.877, 0.054, 8.308], [-7.664, -0.002, 8.348], [-1.928, 3.363, 8.349], [-5.793, -3.335, 8.359], [-7.686, -2.237, 10.494], [-5.766, 3.326, 10.562], [-4.563, -1.73, 10.512], [-1.128, 1.452, 10.526], [-2.006, 6.925, 10.523], [-6.869, 0.408, 10.596], [-5.814, -4.272, 10.596], [-2.699, 3.826, 10.598], [-8.916, 2.794, 10.57], [-3.745, 0.857, 10.572], [-4.655, 6.312, 10.574], [-1.915, -1.122, 10.592], [-5.455, 1.616, 12.312], [-4.452, 4.457, 12.314], [-7.402, 3.889, 12.319], [-7.437, -3.908, 12.364], [-6.366, -1.168, 12.372], [-1.572, 5.051, 12.365], [-4.445, -3.327, 12.424], [-2.568, 2.168, 12.415], [-8.358, 1.126, 12.432], [-3.491, -0.592, 12.5], [-0.671, -0.032, 12.505], [-3.524, 7.248, 12.506], [-5.768, 3.322, 13.821], [-6.726, 0.532, 13.865], [-5.78, -4.453, 13.858], [-2.875, 3.888, 13.857], [-3.863, 1.097, 13.9], [-4.796, 6.085, 13.905], [-8.646, 2.779, 13.908], [-7.691, -2.23, 13.853], [-4.796, -1.69, 13.918], [-0.979, 1.652, 13.914], [-1.915, 6.67, 13.92], [-1.923, -1.12, 13.979], [-5.457, 1.656, 14.578], [-4.486, 4.426, 14.576], [-7.368, 3.881, 14.58], [-6.404, -1.128, 14.604], [-2.572, 2.219, 14.623], [-7.38, -3.892, 14.599], [-8.322, 1.106, 14.638], [-4.487, -3.354, 14.631], [-1.593, 4.996, 14.599], [-3.527, -0.569, 14.682], [-3.52, 7.203, 14.687], [-0.637, -0.007, 14.686], [-5.771, -4.456, 16.085], [-6.727, 0.543, 16.089], [-7.69, -2.226, 16.087], [-0.958, 1.665, 16.109], [-1.92, -1.124, 16.148], [-8.638, 2.768, 16.113], [-1.912, 6.652, 16.12], [-2.884, 3.887, 16.078], [-3.86, 1.107, 16.102], [-4.814, -1.683, 16.117], [-4.809, 6.087, 16.11], [-5.774, 3.322, 16.064], [-4.488, -3.344, 17.629], [-5.455, 1.659, 17.61], [-6.411, -1.119, 17.63], [-7.369, -3.89, 17.613], [-0.633, -0.009, 17.635], [-7.369, 3.88, 17.623], [-8.33, 1.102, 17.646], [-1.598, 4.989, 17.617], [-2.566, 2.216, 17.596], [-3.528, -0.566, 17.63], [-3.524, 7.202, 17.648], [-4.491, 4.429, 17.606], [-5.768, -4.451, 18.312], [-6.733, 0.544, 18.319], [-7.691, -2.226, 18.313], [-0.958, 1.658, 18.312], [-1.92, -1.123, 18.347], [-8.647, 2.765, 18.332], [-1.918, 6.657, 18.336], [-2.886, 3.884, 18.294], [-3.853, 1.102, 18.308], [-4.81, -1.68, 18.33], [-4.811, 6.097, 18.326], [-5.773, 3.322, 18.297], [-4.489, -3.344, 19.855], [-5.464, 1.655, 19.829], [-6.408, -1.114, 19.858], [-7.365, -3.887, 19.826], [-0.626, -0.015, 19.841], [-7.375, 3.88, 19.854], [-8.329, 1.102, 19.878], [-1.6, 4.998, 19.832], [-2.565, 2.216, 19.795], [-3.528, -0.573, 19.833], [-3.525, 7.198, 19.865], [-4.498, 4.434, 19.822]]}}], "notes_on_the_results": {"notes": ["at hole barriers under 0.25 eV the Fermi level is inside r²SCAN's own valence band, whose holes may hold the barrier up", "the search could add or remove atoms at the chemical potentials given, as if from a reservoir, and the interface energy includes what that gained; had the two crystals been their only source, with pure elements left over, the same cells would give 2.86 J/m², or less if those elements reacted in turn"]}, "run_times": ["structure search with the learned potential PET-MAD, 2 runs (132 to 228 atoms): 1,119 to 1,866 s each on 16 vCPUs (AMD EPYC).", "r²SCAN relaxation in our DFT code, 2 runs (132 to 228 atoms): 77 to 258 s each on 16 vCPUs (AMD EPYC).", "r²SCAN single point in our DFT code (132 atoms): 352 s on 16 vCPUs (AMD EPYC).", "r²SCAN single point in our DFT code (228 atoms): 462 s on 16 vCPUs (AMD EPYC)."]}